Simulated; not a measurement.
{"formula": "TlCl", "space_group": "Pm-3m", "property": "the electronic and static permittivities, Born charges and optical vibrations at Γ", "method": {"name": "the dielectric response, starting from the crystal as relaxed in PBE0", "program": "our DFT code", "run_in": "PBE0", "as_run": ["Our DFT code calculated the response to a field and the vibrations at Γ by perturbation theory in PBE0, for the relaxed crystal."], "by_quantity": ["birefringence: PBE0, of the electrons alone, at long wavelengths; in size", "refractive index: PBE0, of the electrons alone, at long wavelengths"], "in_general": "Perturbation theory gives the electronic permittivity and, except in most magnets, the Born charges. Where it can't take the ground state's functional, another stands in. Harmonic vibrations give the ions' part. Against measurements, r²SCAN's electronic permittivity was typically 5% off (HSE06's 2%), at worst 31% high or 66% low, and the top frequency 3%. Across 120 crystals, r²SCAN's static permittivity was typically 4% off below 20, and 21% above. Our DFT code gives the electrons' response and force constants. A repeat uses VASP. Our own scripts take slopes where runs give only forces or Berry phases, impose symmetry and sum rules, find the modes, and apply Gonze and Lee's formulas."}, "notes": ["Our DFT code calculated the response to a field and the vibrations at Γ by perturbation theory in PBE0, for the relaxed crystal."], "caution": "Some of these results are doubtful; see the notes after them.", "structure": {"cell": {"a": 3.875}, "sites": [["Tl", "1a", 0, 0, 0], ["Cl", "1b", 0.5, 0.5, 0.5]], "relaxed_in": "PBE0", "starting_structure": "a measured one from the Crystallography Open Database"}, "values": {"electronic_permittivity": 4.57, "static_permittivity": null, "refractive_index": 2.138, "birefringence": 0, "lowest_optical_vibration_at_Γ_in_cm⁻¹": 27, "highest_vibration_at_Γ_without_the_longitudinal_shift_in_cm⁻¹": 27, "highest_vibration_at_Γ_with_the_longitudinal_shift_in_cm⁻¹": 157}, "notes_on_the_results": {"notes": ["Electronic permittivity ε∞, with the ions held: 4.57. Well below the gap and above the vibrations, the mean gives a refractive index of 2.138.", "Born charges in e, as means over directions: Tl +1.97, Cl −1.97.", "The static permittivity is too unsure to count as a result. It rests on a polar vibration so soft, at 27 cm⁻¹, that a small error in the forces would change it by more than a fifth. As calculated, the static permittivity would be 151.", "Optical vibrations at Γ, without the longitudinal shift, in cm⁻¹: 27* (×3). Those marked * are infrared-active. With the field that a long polar wave brings, the highest frequency in any direction is 157 cm⁻¹."], "on_the_method": {"caveats": ["The static permittivity is too unsure to count as a result. It rests on a polar vibration so soft, at 27 cm⁻¹, that a small error in the forces would change it by more than a fifth."]}}, "run_times": {"this_calculation": ["Our DFT code, PBE0 DFPT Γ-point phonons with their ground state (2 atoms, 256 k-points): 31 s on 16 vCPUs (Intel Xeon).", "Our DFT code, PBE0 single point (2 atoms, 5×5×5 k-mesh): 6 s on 16 vCPUs (Intel Xeon).", "Our DFT code, PBE0 DFPT permittivity and Born charges with their ground state, 2 runs (2 atoms): 9 s (5×5×5 k-mesh) and 49 s (250 k-points) on 16 vCPUs (Intel Xeon).", "Together these used 25 vCPU-minutes."]}}